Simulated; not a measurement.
{"formula": "WBe2", "space_group": "P6_3/mmc", "property": "surface energy and work function", "of": {"face": "(1 0 -1 1)", "terminations": ["WBe, with Be at 0.33 Å beneath it as cut", "W, with 2 Be at 0.51 Å beneath it as cut"]}, "method": {"name": "r²SCAN on a slab", "program": "dft", "known_error": "In our r²SCAN tests, work functions were 0.2 eV too low on average and up to 0.7 (37 faces of 16 crystals), and five elements' mean surface energies within 21% of measurement; compounds' are untested."}, "notes": ["The surface stress is rough: in our test on one face of a metal, it went from 0.8 to 1.9 N/m with the mesh and the thickness.", "The slab's two sides differ, so its energy and stress are their means, and any pair of numbers is in the order of the terminations.", "The slab is bare and stoichiometric. A learned potential (PET-OMat) chose its cut and starting positions, from which r²SCAN relaxed it, with its middle held. A reconstruction may have been missed, and no other thickness was tried.", "The values leave out spin–orbit coupling."], "structure": {"cell": {"a": 4.441, "c": 7.302}, "sites": [["W", "4f", "1/3", "2/3", 0.0628], ["Be", "2a", 0, 0, 0], ["Be", "6h", 0.8298, 0.6596, 0.25]], "relaxed_in": "r²SCAN", "starting_structure": "a calculated one from the Materials Project", "slab": {"atoms": 36, "thickness_A": 10.2, "surface_cell": {"a": 4.44, "b": 8.55, "gamma": 74.9}}}, "values": {"mean_surface_energy_J_per_m2": 3.65, "work_function_eV": [4.6, 4.03], "mean_tensile_surface_stress_averaged_over_directions_N_per_m": 2.6, "outer_atoms_move_out_from_slab_middle_A": [{"W": -0.14, "Be": -0.09}, {"W": -0.16}]}, "ground_state": {"method": "r²SCAN", "program": "dft", "energy_above_hull_meV_per_atom": 0, "magnetic_order": "none"}, "notes_on_the_results": {"notes": ["The cut breaks 51.8 W–Be (2.60 to 2.61 Å), 19.1 Be–Be (2.17 to 2.27 Å) and 8.2 W–W (2.72 to 2.73 Å) bonds per nm², for the two new faces together.", "Another cut of this face gives 3.64 J/m², as the mean of its two sides.", "The remaining notes are on the crystal's structure and ground state.", "An estimate puts this formula's other structure higher. It rests on a stored DFT result in the DFT code's r²SCAN+rVV10, shifted by a fit to the scale of the DFT code's r²SCAN. Only the shift depends on a structure that a learned potential relaxed."]}, "run_times": {"this_property": ["The learned potential PET-OMat, first guess at the structure, which DFT may not use (12 atoms): 8 s on 4 vCPUs (Intel Xeon).", "The learned potential PET-OMat, screening and relaxations of candidate slabs, 3 runs (at most 112 atoms): from 88 s (1 face) to 3.7 min (12 faces) on 16 vCPUs (AMD EPYC), summing to 6.8 min.", "r²SCAN relaxation in a fixed cell, 3 runs (cell with vacuum): from 11 s (24 atoms, 81 k-points, 5 steps) to 39 s (36 atoms, 45 k-points, 5 steps) on 16 vCPUs (AMD EPYC), summing to 73 s.", "r²SCAN single point, 4 runs: from 15 s (12 atoms, 1,521 k-points) to 45 s (12 atoms, 1,768 k-points) on 4 vCPUs, summing to 2.1 min.", "r²SCAN single point, 2 runs (36 atoms, cell with vacuum): 34 s (104 k-points) and 70 s (91 k-points) on 16 vCPUs (Intel Xeon).", "r²SCAN relaxation in a fixed cell, 3 runs (72 atoms, cell with vacuum): from 59 s to 3.2 min (both of those: 25 k-points, 5 steps) on 16 vCPUs (Intel Xeon), summing to 6.3 min.", "r²SCAN single point, 6 runs: from 36 s (24 atoms, 884 k-points) to 3.7 min (72 atoms, 49 k-points, cell with vacuum) on 16 vCPUs (Intel Xeon), summing to 9.3 min.", "Together these used 6.9 vCPU-hours.", "These runs were for 6 cuts of its faces together."]}}